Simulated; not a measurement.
{"material": "amorphous SiO₂/largely crystalline HfO₂ with an oxide layer of 75% Tm and 25% C", "family": "dipole layers between amorphous silica and largely crystalline hafnia", "design": {"dopant": "Tm", "codopant": "C", "share": 25}, "added_cations_1e14_per_cm2": {"C": 1.81, "Tm": 5.44}, "method": "Learned potentials made this structure. NEP89 quenched the two films, and PET-MAD relaxed them, and then, with every mass set to 25 u, melted the middle of the stack at 5000 K, held it at 3200 K for 4.5 ps, cooled it to 1400 K in 9 ps and then to 100 K, and relaxed it. r²SCAN in our DFT code at 500 eV (PAW, Γ point, dipole correction) then relaxed it for up to 12 steps, towards 0.12 eV/Å. Atoms tagged 0 stayed where the potentials put them, and those tagged 2 moved as one body. The undoped stacks' and crystalline oxides' values were calculated beforehand in our DFT code, with the same PAW files. A threshold shift is the vacuum step of a blank, which is the same stack with a layer of HfO₂, less this stack's. The learned potential is poor for open 4f shells, so it melted Lu in place of Tm, and only the DFT relaxation tells the two apart. There Tm is trivalent, with its 4f electrons held in the core, so their levels are left out of the gap. In trials with C alone, no chain of bonds joined the silica to the hafnia in 12 of 16 cells. The shift of such a cell is that of two separate faces with the oxide between them, and not of a bonded gate stack. About half of the carbon was free CO₂.", "check_against_measurements": "This method missed its check: for six elements, differences between mean shifts were 0.32 V off, where 0.25 was allowed and predicting no change gives 0.44. That supports a large change's direction, and not its size. The other quantities are unchecked. No measured shift was compared for C. No measured shift was compared for Tm.", "limits": "There is no silicon channel, gate metal or fixed charge, and the layer was put at the interface by hand. The potentials have no explicit long-range electrostatics. PET-MAD's energies favour large dipoles more than r²SCAN's do, so it probably exaggerates differences between layers. The slab's free faces can set its gap. The melt's height is fixed by an assumed volume for each oxide, which the added thickness mostly repeats.", "note": "This is one small glass. Its step scatters from glass to glass by 0.6 to 1.2 V, depending on the layer, so only the mean of many is a prediction. A state's shares are as our DFT code divides it among the atoms, and another division would give other shares.", "caution": "Some of these results are doubtful; see the notes after them.", "zero_of_the_shifts": "The blank only adds HfO₂ to HfO₂, which should shift nothing, yet its vacuum step lies 0.26 ± 0.05 V from that of the stack with no layer, for an unknown cause. So the zero of these shifts is unsure by about that much, and those from the blank were mostly more negative than the measured ones.", "threshold_shift_of_all_cells_V": {"mean": -0.318, "standard_error": 0.092, "cells": 124, "mean_from_the_stack_with_no_layer": -0.047}, "r2SCAN": {"vacuum_step_hafnia_less_silica_eV": -1.251, "slab_gap_eV": 4.22, "highest_filled_state_shares": {"O": 0.96, "Si": 0.0, "Hf": 0.04, "C": 0.0, "Tm": 0.0}, "lowest_empty_state_shares": {"O": 0.46, "Si": 0.0, "Hf": 0.51, "C": 0.0, "Tm": 0.02}, "threshold_shift_V": -0.137, "largest_force_left_eV_per_angstrom": 1.043, "dopants": {"C": {"effective_coordination_number": 2.48, "oxygen_bond_angstrom": 1.226, "share_of_its_oxygens_on_Si": 0.0, "share_of_its_oxygens_on_Hf": 0.2}, "Tm": {"effective_coordination_number": 5.37, "oxygen_bond_angstrom": 2.221, "share_of_its_oxygens_on_Si": 0.21, "share_of_its_oxygens_on_Hf": 0.71}}, "Si_O_Si_bridges": 44, "oxygens_on_one_Si": 8, "O_O_bonds": 0}, "structure_from_the_learned_potentials": {"cell_angstrom": [10.5, 10.5, 29.0], "elements": "O O O Si O O Si Si O O O O O O Si O O Si Si O O O Si O O Si Si Si Si O O O Si Si O O O O O O O O O Si O Si O O O O O O Si Si Si O Si O Si O Si O O Si O Si Si O O O O O O O Hf O O O Hf O O O Hf O O O O Hf Hf Hf O Hf Hf Hf O Hf Hf O Hf O Hf Hf O O O Hf Hf O O O O O Hf O O O Hf O O O Hf Hf O Hf O Hf Hf O O O O O O O O O Hf O O O O O O O O C Tm Tm O Tm C O O O O O O Tm O O Tm O Tm O O", "tags": "001010111011001110000110000011110101011110001100110011000111111100001100212122211211121222112121112111212212211112122212222121111112221122221212111111111111111111111", "positions_angstrom": [[1.993, 1.491, 8.628], [4.124, 2.274, 7.232], [3.441, 6.549, 10.211], [9.264, 4.665, 5.707], [8.44, 0.004, 10.207], [5.684, 2.677, 5.2], [4.676, 10.079, 9.25], [3.545, 4.929, 10.518], [10.114, 4.314, 11.756], [8.797, 4.752, 7.262], [7.541, 8.952, 12.049], [0.714, 5.718, 9.492], [2.145, 7.383, 7.692], [10.11, 0.345, 8.384], [6.504, 4.166, 10.92], [10.205, 9.299, 11.958], [3.473, 3.783, 9.365], [0.971, 0.713, 7.621], [4.201, 2.12, 5.626], [4.209, 0.537, 5.264], [8.827, 8.846, 5.717], [4.515, 1.075, 9.877], [8.597, 0.735, 8.785], [0.707, 1.694, 6.338], [6.186, 9.282, 5.696], [2.077, 8.446, 6.459], [9.853, 7.606, 6.027], [4.667, 9.713, 6.084], [5.078, 1.576, 11.347], [4.922, 8.137, 11.832], [7.543, 4.718, 12.022], [7.014, 4.585, 9.378], [0.854, 7.152, 8.656], [8.925, 4.556, 12.915], [7.365, 2.613, 7.331], [5.031, 4.83, 11.182], [4.688, 10.034, 7.673], [3.474, 9.135, 9.783], [0.362, 6.732, 11.842], [0.766, 8.317, 9.773], [2.295, 8.37, 11.914], [10.065, 7.369, 7.653], [2.804, 2.816, 5.053], [7.881, 3.848, 8.248], [4.035, 2.331, 12.282], [6.752, 6.985, 16.468], [1.689, 9.894, 7.064], [1.978, 3.761, 7.33], [9.252, 5.775, 13.897], [6.015, 9.416, 9.886], [3.549, 8.567, 5.784], [7.71, 10.076, 7.72], [3.56, 8.008, 10.934], [0.707, 5.326, 11.111], [2.926, 2.761, 8.198], [8.186, 3.61, 5.034], [1.425, 3.113, 5.944], [5.58, 0.216, 12.11], [8.743, 10.047, 11.718], [8.749, 0.788, 12.673], [6.056, 9.278, 11.51], [6.076, 5.629, 15.954], [6.332, 2.566, 11.011], [0.749, 8.228, 11.385], [9.304, 6.249, 5.29], [7.235, 2.443, 5.708], [7.643, 9.903, 6.11], [7.726, 0.898, 5.418], [8.654, 2.427, 9.097], [2.206, 4.728, 11.462], [0.268, 4.088, 5.374], [0.856, 7.983, 5.475], [8.272, 4.828, 23.913], [9.4, 10.195, 15.348], [1.727, 3.075, 23.537], [6.622, 10.183, 18.167], [8.269, 1.328, 23.909], [0.256, 10.076, 22.152], [9.642, 8.325, 22.439], [4.234, 1.367, 20.288], [5.326, 3.157, 15.636], [0.254, 3.077, 22.15], [4.442, 4.698, 16.921], [8.142, 7.585, 15.868], [3.837, 7.787, 14.642], [2.979, 10.083, 21.954], [3.982, 8.357, 20.136], [1.728, 10.076, 23.54], [1.728, 6.574, 23.533], [6.979, 6.575, 23.541], [0.47, 8.376, 16.858], [3.263, 6.281, 19.677], [4.394, 8.328, 22.436], [7.948, 10.252, 19.842], [3.022, 8.328, 23.906], [3.109, 10.255, 19.808], [7.982, 6.509, 19.813], [6.986, 1.677, 19.859], [6.975, 3.075, 23.538], [1.471, 2.618, 14.442], [8.743, 3.016, 19.52], [7.792, 9.722, 16.388], [0.579, 1.327, 23.966], [9.596, 4.875, 20.246], [3.022, 4.825, 23.904], [9.642, 1.326, 22.438], [5.446, 8.455, 18.516], [5.831, 8.33, 23.966], [5.504, 3.075, 22.148], [3.784, 0.906, 15.365], [4.344, 6.661, 18.026], [10.012, 2.094, 16.119], [1.084, 3.311, 16.326], [2.981, 6.577, 21.95], [4.824, 3.125, 18.13], [5.506, 6.578, 22.151], [4.389, 1.325, 22.438], [0.581, 4.829, 23.963], [5.948, 8.427, 16.414], [8.23, 10.076, 21.955], [6.977, 10.076, 23.538], [9.64, 4.826, 22.438], [8.272, 8.326, 23.911], [5.621, 3.148, 19.948], [0.581, 8.323, 23.964], [0.442, 5.173, 18.639], [0.14, 8.332, 18.806], [1.303, 10.033, 19.02], [9.068, 9.84, 18.085], [7.925, 3.14, 17.748], [7.084, 4.575, 19.882], [8.229, 6.576, 21.955], [0.256, 6.575, 22.144], [5.83, 4.826, 23.963], [6.932, 0.946, 15.86], [2.467, 4.872, 18.393], [4.393, 4.826, 22.434], [5.828, 1.325, 23.964], [2.975, 3.072, 21.951], [3.021, 1.328, 23.914], [2.229, 1.452, 16.872], [8.226, 3.08, 21.954], [9.31, 8.395, 20.334], [5.508, 10.077, 22.145], [8.769, 3.251, 13.916], [2.593, 0.726, 15.81], [10.086, 6.842, 15.494], [5.218, 1.197, 17.125], [4.404, 4.802, 20.372], [3.618, 2.853, 14.213], [2.732, 7.51, 14.525], [2.943, 4.337, 15.739], [4.084, 10.022, 18.089], [9.418, 1.2, 20.252], [0.143, 3.217, 18.439], [1.619, 7.181, 14.416], [1.352, 6.914, 19.535], [7.53, 3.026, 15.743], [6.896, 6.847, 18.095], [1.787, 10.412, 15.317], [0.279, 0.148, 16.965], [0.268, 5.133, 16.555], [10.067, 1.467, 14.06], [6.799, 8.375, 20.034], [9.458, 6.624, 18.384]]}, "structure_after_r2SCAN": {"cell_angstrom": [10.5, 10.5, 29.0], "elements": "O O O Si O O Si Si O O O O O O Si O O Si Si O O O Si O O Si Si Si Si O O O Si Si O O O O O O O O O Si O Si O O O O O O Si Si Si O Si O Si O Si O O Si O Si Si O O O O O O O Hf O O O Hf O O O Hf O O O O Hf Hf Hf O Hf Hf Hf O Hf Hf O Hf O Hf Hf O O O Hf Hf O O O O O Hf O O O Hf O O O Hf Hf O Hf O Hf Hf O O O O O O O O O Hf O O O O O O O O C Tm Tm O Tm C O O O O O O Tm O O Tm O Tm O O", "tags": "001010111011001110000110000011110101011110001100110011000111111100001100212122211211121222112121112111212212211112122212222121111112221122221212111111111111111111111", "positions_angstrom": [[1.993, 1.491, 8.628], [4.124, 2.274, 7.232], [3.36, 6.577, 10.287], [9.264, 4.665, 5.707], [8.453, 0.0, 10.199], [5.684, 2.677, 5.2], [4.697, 10.104, 9.254], [3.477, 4.944, 10.504], [10.016, 4.402, 11.702], [8.797, 4.752, 7.262], [7.542, 9.14, 12.16], [0.713, 5.72, 9.489], [2.145, 7.383, 7.692], [10.11, 0.345, 8.384], [6.396, 4.22, 10.819], [10.166, 9.204, 11.963], [3.459, 3.808, 9.343], [0.971, 0.713, 7.621], [4.201, 2.12, 5.626], [4.209, 0.537, 5.264], [8.827, 8.846, 5.717], [4.498, 1.105, 9.868], [8.596, 0.74, 8.783], [0.707, 1.694, 6.338], [6.186, 9.282, 5.696], [2.077, 8.446, 6.459], [9.853, 7.606, 6.027], [4.667, 9.713, 6.084], [4.989, 1.626, 11.362], [4.953, 8.184, 11.851], [7.446, 4.968, 11.76], [6.881, 4.57, 9.264], [0.854, 7.152, 8.656], [8.734, 4.789, 12.733], [7.365, 2.613, 7.331], [4.944, 4.86, 11.168], [4.688, 10.034, 7.673], [3.523, 9.123, 9.774], [0.516, 6.727, 11.877], [0.783, 8.314, 9.775], [2.317, 8.484, 11.92], [10.065, 7.369, 7.653], [2.804, 2.816, 5.053], [7.881, 3.848, 8.248], [3.881, 2.362, 12.244], [6.092, 7.41, 16.013], [1.689, 9.894, 7.064], [1.978, 3.761, 7.33], [8.986, 6.078, 13.633], [6.043, 9.495, 9.93], [3.549, 8.567, 5.784], [7.71, 10.076, 7.72], [3.58, 8.046, 10.972], [0.697, 5.331, 11.103], [2.926, 2.761, 8.198], [8.186, 3.61, 5.034], [1.425, 3.113, 5.944], [5.516, 0.288, 12.144], [8.815, 10.121, 11.716], [9.046, 0.911, 12.571], [6.057, 9.368, 11.556], [5.458, 6.257, 15.13], [6.251, 2.636, 11.072], [0.79, 8.234, 11.386], [9.304, 6.249, 5.29], [7.235, 2.443, 5.708], [7.643, 9.903, 6.11], [7.726, 0.898, 5.418], [8.639, 2.443, 9.112], [2.163, 4.648, 11.458], [0.268, 4.088, 5.374], [0.856, 7.983, 5.475], [7.084, 5.179, 23.703], [8.619, 11.258, 15.412], [0.54, 3.426, 23.327], [5.886, 10.373, 17.913], [7.082, 1.68, 23.698], [-0.932, 10.428, 21.941], [8.455, 8.677, 22.228], [3.1, 1.778, 20.094], [5.088, 3.662, 15.328], [-0.934, 3.429, 21.94], [4.374, 5.177, 16.529], [7.518, 8.093, 15.576], [3.062, 9.382, 14.566], [1.791, 10.434, 21.744], [2.936, 8.623, 19.849], [0.541, 10.428, 23.329], [0.541, 6.926, 23.322], [5.791, 6.927, 23.33], [-0.516, 8.962, 16.628], [2.2, 6.555, 19.271], [3.207, 8.679, 22.225], [6.986, 10.511, 19.639], [1.835, 8.679, 23.695], [2.208, 10.545, 19.58], [6.884, 6.766, 19.532], [5.717, 1.933, 19.512], [5.788, 3.427, 23.327], [1.239, 3.382, 14.344], [7.531, 3.346, 19.344], [7.131, 10.107, 16.212], [-0.608, 1.678, 23.755], [8.359, 5.304, 20.083], [1.835, 5.177, 23.693], [8.454, 1.678, 22.228], [4.453, 8.722, 18.104], [4.644, 8.681, 23.755], [4.317, 3.426, 21.937], [3.133, 1.596, 15.551], [3.356, 6.976, 17.709], [9.75, 2.926, 15.99], [0.871, 4.142, 16.238], [1.793, 6.929, 21.739], [4.01, 3.647, 17.838], [4.319, 6.929, 21.941], [3.202, 1.677, 22.227], [-0.606, 5.18, 23.753], [5.231, 8.791, 16.134], [7.042, 10.428, 21.744], [5.79, 10.428, 23.327], [8.453, 5.178, 22.228], [7.085, 8.678, 23.701], [4.389, 3.471, 19.756], [-0.606, 8.675, 23.754], [-0.715, 5.503, 18.489], [-0.859, 8.742, 18.528], [0.401, 10.39, 18.867], [8.273, 10.337, 17.977], [6.843, 2.959, 17.453], [5.955, 4.836, 19.545], [7.041, 6.928, 21.745], [-0.931, 6.927, 21.933], [4.643, 5.177, 23.752], [5.981, 1.064, 15.533], [1.269, 5.026, 18.139], [3.206, 5.177, 22.223], [4.641, 1.677, 23.754], [1.788, 3.423, 21.74], [1.834, 1.679, 23.703], [1.586, 2.167, 17.061], [7.039, 3.431, 21.743], [8.243, 8.813, 20.098], [4.321, 10.429, 21.934], [8.465, 3.476, 13.66], [1.948, 1.465, 16.007], [9.527, 7.314, 15.229], [4.824, 1.674, 17.231], [3.263, 5.156, 20.153], [3.357, 3.32, 14.026], [2.108, 8.742, 14.513], [2.704, 4.982, 15.611], [3.339, 10.43, 17.933], [8.229, 1.569, 20.1], [-1.168, 3.59, 18.506], [1.144, 8.065, 14.471], [0.303, 7.223, 19.239], [7.2, 2.827, 15.388], [5.898, 6.789, 17.567], [1.053, 11.224, 15.478], [-0.566, 1.072, 17.115], [-0.478, 5.65, 16.403], [10.042, 2.031, 13.99], [5.725, 8.49, 19.621], [8.404, 7.038, 18.179]]}, "notes_on_the_results": {"known_limit": "Where our DFT code holds a lanthanide's 4f shell in the core, it uses pslibrary's PAW files with an added f projector. That projector was set by agreement with VASP, so a repeat in VASP isn't wholly independent. "}, "run_times": ["melt and quench of 2 cells with the learned potential PET-MAD, 64 runs (165 atoms): 2,733 to 6,020 s each on 4 vCPUs (AMD EPYC).", "r²SCAN relaxation in our DFT code, 126 runs (165 atoms): 150 to 1,183 s each on 16 vCPUs (AMD EPYC, Intel Xeon).", "HSE06 single point in our DFT code, 4 runs (165 atoms): 540 to 1,807 s each on 16 vCPUs (AMD EPYC, Intel Xeon)."]}